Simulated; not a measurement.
{"formula": "Mn2Pd2Au5", "space_group": "Cc", "property": "Mössbauer parameters", "of": {"nucleus": "197Au"}, "method": {"name": "r²SCAN", "program": "dft", "known_error": "Those of linear gold(I) were 11 to 38% too small, and those of square-planar gold(III) up to 1.9 mm/s off, most of all where the measured one is near zero. These runs use the DFT code's usual PAW data, as the ground state did."}, "notes": ["The hyperfine field rests on the calculated magnetic order, leaves out its orbital and dipolar parts, which can be as large, and isn't given as a value. It has hardly been tested at this nucleus, and may be several times off.", "Spin–orbit coupling is left out, which can move the gradients at and beside Au. In our tests it moved some heavy elements' by next to nothing, and Bi's in Bi₂Se₃ by over half.", "The gradients are those of the magnetic state, whose order, uneven filling of the orbitals or slight distortion can give a site a gradient or an asymmetry that the structure's symmetry forbids.", "Where the asymmetry is near 1, the signs and Vzz's axis say little.", "The remaining notes are on the crystal's structure and ground state.", "r²SCAN can give a metal moments that are too large, or that the real one lacks, and can choose the wrong order."], "caution": "Some of these results are doubtful; see the notes after them.", "values": {"sites": {"Au1": {"isomer_shift_mm_per_s": null, "quadrupole_splitting_mm_per_s": 0.76, "Vzz_1e21_V_per_m2": 6.24, "asymmetry": 0.99, "contact_hyperfine_field_T": null}, "Au2": {"isomer_shift_mm_per_s": null, "quadrupole_splitting_mm_per_s": 1.03, "Vzz_1e21_V_per_m2": 9.19, "asymmetry": 0.62, "Vzz_axis": "at 32° to its shortest bond (to Mn)", "contact_hyperfine_field_T": null}, "Au3": {"isomer_shift_mm_per_s": null, "quadrupole_splitting_mm_per_s": -1.23, "Vzz_1e21_V_per_m2": -10.3, "asymmetry": 0.89, "Vzz_axis": "at 29° to its shortest bond (to Au)", "contact_hyperfine_field_T": null}, "Au4": {"isomer_shift_mm_per_s": null, "quadrupole_splitting_mm_per_s": 0.62, "Vzz_1e21_V_per_m2": 5.59, "asymmetry": 0.58, "Vzz_axis": "at 59° to its shortest bond (to Pd)", "contact_hyperfine_field_T": null}, "Au5": {"isomer_shift_mm_per_s": null, "quadrupole_splitting_mm_per_s": 0.74, "Vzz_1e21_V_per_m2": 6.1, "asymmetry": 0.98, "contact_hyperfine_field_T": null}}}, "structure": {"cell": {"a": 12.562, "b": 8.488, "c": 5.689, "beta": 103.53}, "sites": [["Mn", "4a", 0, 0.1612, 0], ["Mn", "4a", 0.1754, 0.3326, 0.8144], ["Pd", "4a", 0.0064, 0.1691, 0.5019], ["Pd", "4a", 0.338, 0.1678, 0.6583], ["Au", "4a", 0.0084, 0.4941, 0.9837], ["Au", "4a", 0.1658, 0.0072, 0.834], ["Au", "4a", 0.1699, 0.329, 0.3172], ["Au", "4a", 0.3396, 0.1678, 0.1561], ["Au", "4a", 0.3402, 0.4981, 0.6601]], "relaxed_in": "r²SCAN", "starting_structure": "a calculated one from the Alexandria database"}, "ground_state": {"method": "r²SCAN", "program": "dft", "energy_above_hull_meV_per_atom": 24, "magnetic_order": "antiferromagnetic"}, "notes_on_the_results": {"notes": ["The parameters are for atoms at rest. Velocities are for the γ ray of 77.3 keV. The splitting has the sign of eQVzz, for the ground level's tabulated quadrupole moment Q of +547 mb (Stone, IAEA, INDC(NDS)-0833, 2021). A site's number counts its element's sites in the structure's order.", "At Au1 the isomer shift comes out as +0.99 mm/s.", "At Au1 the asymmetry is so near 1 that the quadrupole splitting and Vzz have no sign.", "At Au1 the calculation gives a contact hyperfine field of size 13.0 T.", "At Au2 the isomer shift comes out as +1.43 mm/s.", "At Au2 the calculation gives a contact hyperfine field of size 17.7 T.", "At Au3 the isomer shift comes out as +1.56 mm/s.", "At Au3 the calculation gives a contact hyperfine field of size 43.8 T.", "At Au4 the isomer shift comes out as +1.03 mm/s.", "At Au4, a coarser mesh of k-points changes the quadrupole splitting by 0.04 mm/s.", "At Au4 the calculation gives a contact hyperfine field of size 18.7 T.", "At Au5 the isomer shift comes out as +1.72 mm/s.", "At Au5, a coarser mesh of k-points changes the quadrupole splitting by 0.04 mm/s.", "At Au5 the asymmetry is so near 1 that the quadrupole splitting and Vzz have no sign.", "At Au5 the calculation gives a contact hyperfine field of size 55.8 T.", "By Löwdin's projections in the DFT code, Au1's d orbitals hold 9.73 electrons, and dxy + dx²−y² − (dxz + dyz)/2 − dz² is +0.01, with z along the axis of Vzz; Au2's d orbitals hold 9.73 electrons, and dxy + dx²−y² − (dxz + dyz)/2 − dz² is +0.01, with z along the axis of Vzz; Au3's d orbitals hold 9.74 electrons, and dxy + dx²−y² − (dxz + dyz)/2 − dz² is 0.00, with z along the axis of Vzz. These counts move charge from anions to cations, so they compare only between sites with like neighbours, and to about 0.03 electron. A positive imbalance makes Vzz more positive, but uneven p orbitals, which aren't counted, often outweigh it.", "The isomer shift is against a source in Pt, from the density at the nucleus by a straight line that is fitted to the measured shifts of 12 sites. It misses those by nearly a fifth of their range, so the shift isn't given as a value."]}, "run_times": {"this_property": ["r²SCAN single point with electric field gradients (36 atoms, 162 k-points, spin-polarised): 8.8 min on 16 vCPUs (Intel Xeon).", "r²SCAN single point with electric field gradients on a coarser k-mesh as a check (36 atoms, 96 k-points, spin-polarised): 6.4 min on 16 vCPUs (Intel Xeon).", "r²SCAN single point (36 atoms, 168 k-points, spin-polarised): 14 min on 16 vCPUs (AMD EPYC).", "Together these used 7.7 vCPU-hours."]}}